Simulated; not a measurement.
{"formula": "Na3SiSe4", "space_group": "P2_1/c", "property": "point defect", "of": {"defect": "O on Se's site", "site": ["Se", "4e", 0.3362, 0.2341, 0.4431]}, "method": {"name": "HSE06 supercell at one k-point, with the atoms held where r²SCAN+rVV10 left them after a search in PBEsol, and corrected for its size", "program": "VASP 6.6.1, with our DFT code for the band gap and the permittivities, and pydefect 0.10.1 for the correction"}, "notes": ["An electron that might trap itself beside it wasn't sought.", "The remaining notes are on the crystal's structure and ground state.", "The gap in r²SCAN+rVV10 is typically 20 to 30% too narrow, by our tests."], "caution": "Some of these results are doubtful; see the notes after them.", "structure": {"cell": {"a": 7.256, "b": 16.859, "c": 13.624, "beta": 98.96}, "sites": [["Na", "4e", 0.0137, 0.202, 0.2848], ["Na", "4e", 0.0537, 0.5505, 0.7185], ["Na", "4e", 0.2468, 0.0659, 0.5004], ["Na", "4e", 0.2972, 0.6703, 0.9913], ["Na", "4e", 0.4278, 0.6118, 0.4788], ["Na", "4e", 0.4272, 0.1727, 0.7675], ["Si", "4e", 0.1128, 0.2243, 0.0277], ["Si", "4e", 0.3923, 0.5265, 0.231], ["Se", "4e", 0.058, 0.1812, 0.6365], ["Se", "4e", 0.1403, 0.6808, 0.5753], ["Se", "4e", 0.139, 0.5662, 0.1266], ["Se", "4e", 0.1975, 0.1077, 0.1177], ["Se", "4e", 0.3233, 0.0323, 0.8674], ["Se", "4e", 0.3362, 0.2341, 0.4431], ["Se", "4e", 0.4072, 0.5431, 0.8469], ["Se", "4e", 0.4791, 0.1512, 0.2202]], "relaxed_in": "r²SCAN+rVV10", "starting_structure": "a calculated one from the Materials Project"}, "values": {"stable_charges": null, "transition_levels": null}, "ground_state": {"method": "r²SCAN+rVV10", "program": "our DFT code", "energy_above_hull_meV_per_atom": 1, "magnetic_order": "none"}, "notes_on_the_results": {"notes": ["Charges from +2 to −2 were calculated, in a supercell of 128 atoms whose images lie 14.4 Å apart. There, at one mean-value k-point, away from Γ, VASP relaxed 22 defect structures with PBEsol, and then, with r²SCAN+rVV10, the best at each charge that the defect held. A relaxation stops, often at its first step in the second functional, once it is predicted to gain under 4 meV more in the first or 8 meV in the second, and that gain is counted. One that runs out of steps may have up to 50 meV left. The size correction (after Kumagai and Oba) uses a static permittivity of 8.1 to 8.5 by axis. Of three sites it is on the one that is lowest at a charge of 0, by 0.13 and 0.68 eV in PBEsol. Its other charges were started only there, and on another site its levels may differ. Of the eight sites that Se has, only three were calculated.", "VASP then ran HSE06 on four of the defect's structures and on the perfect cell, with the atoms held. Those are the states that were stable in r²SCAN or might become so, and the hybrid hasn't tested any other charge. The valence-band top is the perfect cell's highest level, moved by r²SCAN's step from its k-point to the true top, and the gap of 2.7 eV is HSE06's by our DFT code.", "Its levels in HSE06 aren't settled, since the study in r²SCAN, with self-interaction taken out, traps a hole on it, and the hybrid binds it less than that study does, and by under 0.6 eV if at all, on a structure from that study.", "Counting from the valence-band top, the study from r²SCAN+rVV10's energies, in the same gap, has (+1/0) at 0.39 eV; (0/−1) at 1.71 eV; (−1/−2) at 1.73 eV. That study's energy at a charge of +1 isn't plain r²SCAN's, whose self-interaction tends to spread a carrier. The trapped hole's energy is taken from its orbital, as calculated in the same structure without that carrier. Not all of that study's levels are settled.", "These further numbers aren't settled. By HSE06's own states, at +1, 0, −1 and −2, (+1/0) lies 0.04 eV inside the valence band, and (0/−2) lies 0.92 eV below the conduction-band bottom."], "on_the_method": {"known_error": "This sort of defect wasn't checked systematically, but donors' levels deeper than 0.1 eV were 0.3 eV from measured ones on average, and anion vacancies' 0.5 eV."}}, "run_times": {"this_property": ["Our DFT code, r²SCAN single point, 2 runs (64 atoms): 12 s (8 k-points) and 80 s (36 k-points) on 16 vCPUs.", "Our DFT code, r²SCAN single point with band energies, 3 runs (64 atoms): from 56 s (16 k-points, bands at 4 k-points) to 1.8 min (8 k-points, bands at 34 k-points) on 16 vCPUs (Intel Xeon), summing to 4.2 min.", "Our DFT code, HSE06 single point with band energies (64 atoms, 3 k-points, bands at 2 k-points): 11 min on 32 vCPUs (Intel Xeon).", "Our DFT code, r²SCAN DFPT Γ-point phonons, permittivity and Born charges with their ground state (64 atoms, 12 k-points, further k-points of its own for the field's response): 11 min on 16 vCPUs (AMD EPYC).", "pydefect, finite-size charge corrections, 52 runs: 2 to 7 s each on 4 vCPUs (AMD EPYC), summing to 3.2 min.", "Its runs, timed or not, include those on the perfect crystal, and the semilocal search for the defect's structures."]}}